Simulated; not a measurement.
{"formula": "Li5Cr3(PO4)4", "space_group": "P1", "property": "electric field gradients and quadrupole couplings", "method": {"name": "r²SCAN+U (U = 1 eV on Cr)", "program": "dft", "known_error": "In our tests on 74 crystals, none a known magnet or with a U, 83 quadrupole couplings lay typically 10% from the measured ones, but small ones can be far off, and in four salts with nearly degenerate d orbitals Fe's Mössbauer splittings were mostly 1.6 to 3 times too large."}, "notes": ["The gradients are for atoms at rest. Vzz is the tensor's principal value of largest size. A coupling is the size of eQVzz/h, for the isotope's tabulated quadrupole moment Q (Stone, IAEA, INDC(NDS)-0833, 2021). A site's number counts its element's sites in the structure's order.", "The gradients are those of the magnetic state, whose order, uneven filling of the orbitals or slight distortion can give a site a gradient or an asymmetry that the structure's symmetry forbids. Where it makes a site's atoms differ, the largest is given. An NQR line leaves out the hyperfine field of that order, which would split it.", "The remaining notes are on the crystal's structure and ground state.", "In our tests on oxides, the gap in r²SCAN with a U missed measured ones by 0.5 eV on average, and was about as often too wide as too narrow.", "r²SCAN+U can choose the wrong magnetic order, or give one to a crystal that really has none."], "caution": "Some of these results are doubtful; see the notes after them.", "values": {"sites": {"Li1": {"Vzz_1e21_V_per_m2": 0.121, "asymmetry": 0.86, "Vzz_axis": "at 77° to its shortest bond (to O)", "isotope": "7Li", "quadrupole_coupling_size_MHz": 0.117, "highest_NQR_line_MHz": 0.065}, "Li2": {"Vzz_1e21_V_per_m2": -0.26, "asymmetry": 0.49, "Vzz_axis": "towards a neighbouring O", "isotope": "7Li", "quadrupole_coupling_size_MHz": 0.252, "highest_NQR_line_MHz": 0.131}, "Li3": {"Vzz_1e21_V_per_m2": 0.127, "asymmetry": 0.07, "Vzz_axis": "at 89° to its shortest bond (to O)", "isotope": "7Li", "quadrupole_coupling_size_MHz": 0.123, "highest_NQR_line_MHz": 0.062}, "Li4": {"Vzz_1e21_V_per_m2": -0.22, "asymmetry": 0.37, "Vzz_axis": "at 21° to its shortest bond (to O)", "isotope": "7Li", "quadrupole_coupling_size_MHz": 0.217, "highest_NQR_line_MHz": 0.111}, "Li5": {"Vzz_1e21_V_per_m2": 0.133, "asymmetry": 0.82, "Vzz_axis": "at 69° to its shortest bond (to O)", "isotope": "7Li", "quadrupole_coupling_size_MHz": 0.129, "highest_NQR_line_MHz": 0.071}, "Cr1": {"Vzz_1e21_V_per_m2": 6.19, "asymmetry": 0.47, "isotope": "53Cr", "quadrupole_coupling_size_MHz": 22.4, "highest_NQR_line_MHz": 11.6}, "Cr2": {"Vzz_1e21_V_per_m2": -3.96, "asymmetry": 0.15, "isotope": "53Cr", "quadrupole_coupling_size_MHz": 14.4, "highest_NQR_line_MHz": 7.21}, "Cr3": {"Vzz_1e21_V_per_m2": 3.36, "asymmetry": 0.08, "isotope": "53Cr", "quadrupole_coupling_size_MHz": 12.2, "highest_NQR_line_MHz": 6.09}, "P1": {"Vzz_1e21_V_per_m2": 1.95, "asymmetry": 0.42}, "P2": {"Vzz_1e21_V_per_m2": 1.86, "asymmetry": 0.34}, "P3": {"Vzz_1e21_V_per_m2": -1.72, "asymmetry": 0.94}, "P4": {"Vzz_1e21_V_per_m2": -2.23, "asymmetry": 0.89}, "O1": {"Vzz_1e21_V_per_m2": 9.26, "asymmetry": 0.48, "isotope": "17O", "quadrupole_coupling_size_MHz": 5.73, "highest_NQR_line_MHz": 1.65}, "O2": {"Vzz_1e21_V_per_m2": 9.0, "asymmetry": 0.24, "isotope": "17O", "quadrupole_coupling_size_MHz": 5.57, "highest_NQR_line_MHz": 1.65}, "O3": {"Vzz_1e21_V_per_m2": 8.32, "asymmetry": 0.05, "isotope": "17O", "quadrupole_coupling_size_MHz": 5.15, "highest_NQR_line_MHz": 1.54}, "O4": {"Vzz_1e21_V_per_m2": 9.72, "asymmetry": 0.28, "isotope": "17O", "quadrupole_coupling_size_MHz": 6.02, "highest_NQR_line_MHz": 1.78}, "O5": {"Vzz_1e21_V_per_m2": 8.73, "asymmetry": 0.86, "isotope": "17O", "quadrupole_coupling_size_MHz": 5.4, "highest_NQR_line_MHz": 1.46}, "O6": {"Vzz_1e21_V_per_m2": 8.24, "asymmetry": 0.04, "isotope": "17O", "quadrupole_coupling_size_MHz": 5.1, "highest_NQR_line_MHz": 1.53}, "O7": {"Vzz_1e21_V_per_m2": 8.8, "asymmetry": 0.33, "isotope": "17O", "quadrupole_coupling_size_MHz": 5.45, "highest_NQR_line_MHz": 1.6}, "O8": {"Vzz_1e21_V_per_m2": 9.37, "asymmetry": 0.43, "isotope": "17O", "quadrupole_coupling_size_MHz": 5.8, "highest_NQR_line_MHz": 1.68}, "O9": {"Vzz_1e21_V_per_m2": 9.03, "asymmetry": 0.73, "isotope": "17O", "quadrupole_coupling_size_MHz": 5.59, "highest_NQR_line_MHz": 1.55}, "O10": {"Vzz_1e21_V_per_m2": 8.65, "asymmetry": 0.28, "isotope": "17O", "quadrupole_coupling_size_MHz": 5.36, "highest_NQR_line_MHz": 1.58}, "O11": {"Vzz_1e21_V_per_m2": 8.95, "asymmetry": 0.5, "isotope": "17O", "quadrupole_coupling_size_MHz": 5.54, "highest_NQR_line_MHz": 1.59}, "O12": {"Vzz_1e21_V_per_m2": 8.34, "asymmetry": 0.07, "isotope": "17O", "quadrupole_coupling_size_MHz": 5.16, "highest_NQR_line_MHz": 1.55}, "O13": {"Vzz_1e21_V_per_m2": 9.97, "asymmetry": 0.25, "isotope": "17O", "quadrupole_coupling_size_MHz": 6.17, "highest_NQR_line_MHz": 1.83}, "O14": {"Vzz_1e21_V_per_m2": 8.71, "asymmetry": 0.4, "isotope": "17O", "quadrupole_coupling_size_MHz": 5.39, "highest_NQR_line_MHz": 1.57}, "O15": {"Vzz_1e21_V_per_m2": 8.01, "asymmetry": 0.12, "isotope": "17O", "quadrupole_coupling_size_MHz": 4.96, "highest_NQR_line_MHz": 1.48}, "O16": {"Vzz_1e21_V_per_m2": 9.61, "asymmetry": 0.38, "isotope": "17O", "quadrupole_coupling_size_MHz": 5.95, "highest_NQR_line_MHz": 1.74}}}, "structure": {"cell": {"a": 4.935, "b": 7.879, "c": 8.447, "alpha": 109.58, "beta": 90.65, "gamma": 104.93}, "sites": [["Li", "1a", 0, 0, 0], ["Li", "1a", 0.0415, 0.1175, 0.3927], ["Li", "1a", 0.4396, 0.8669, 0.3981], ["Li", "1a", 0.6066, 0.0656, 0.8019], ["Li", "1a", 0.6643, 0.1969, 0.2053], ["Cr", "1a", 0.2495, 0.3512, 0.83], ["Cr", "1a", 0.3338, 0.6049, 0.6047], ["Cr", "1a", 0.8352, 0.6079, 0.1163], ["P", "1a", 0.2458, 0.4066, 0.2064], ["P", "1a", 0.42, 0.7975, 0.0151], ["P", "1a", 0.7053, 0.3074, 0.5669], ["P", "1a", 0.9652, 0.8974, 0.6334], ["O", "1a", 0.0363, 0.3717, 0.5978], ["O", "1a", 0.0377, 0.0822, 0.7938], ["O", "1a", 0.0816, 0.9312, 0.4783], ["O", "1a", 0.0819, 0.7608, 0.6859], ["O", "1a", 0.0905, 0.437, 0.0592], ["O", "1a", 0.088, 0.2154, 0.2126], ["O", "1a", 0.1191, 0.8049, 0.0554], ["O", "1a", 0.2349, 0.5698, 0.3664], ["O", "1a", 0.4193, 0.6283, 0.8504], ["O", "1a", 0.5468, 0.4019, 0.1628], ["O", "1a", 0.5713, 0.7694, 0.1605], ["O", "1a", 0.5781, 0.9805, 0.9923], ["O", "1a", 0.5923, 0.4539, 0.5305], ["O", "1a", 0.5905, 0.269, 0.7242], ["O", "1a", 0.6347, 0.1283, 0.4104], ["O", "1a", 0.6351, 0.8368, 0.6105]], "relaxed_in": "r²SCAN+U (U = 1 eV on Cr)", "starting_structure": "a calculated one from the Materials Project"}, "ground_state": {"method": "r²SCAN+U", "program": "dft", "energy_above_hull_meV_per_atom": 13, "magnetic_order": "ferrimagnetic", "kind_of_order_is_decided_in_this_method": false}, "notes_on_the_results": {"notes": ["Where the asymmetry is near 1, Vzz's sign and axis say little.", "The remaining notes are on the crystal's structure and ground state.", "The magnetic order is undecided, since the lowest states are too close to rank with confidence.", "The electrons with a U may settle in several states, and this is the lowest that a search found in this cell."]}, "run_times": {"this_property": ["r²SCAN+U single point with electric field gradients (28 atoms, 160 k-points, spin-polarised): 2.4 min on 16 vCPUs (Intel Xeon)."]}}